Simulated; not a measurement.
{"formula": "Mg2ZnSnF8", "space_group": "Cmmm", "property": "band gap", "method": {"name": "HSE06, without phonons or spin–orbit coupling, but for the values that name the coupling", "program": "dft"}, "notes": ["The change that spin–orbit coupling makes to the gap is from HSE06 made self-consistent with it.", "Coordinates of k are in the reciprocal axes of the conventional cell."], "structure": {"cell": {"a": 6.832, "b": 6.98, "c": 6.494}, "sites": [["Mg", "4k", 0, 0, 0.2362], ["Zn", "2b", 0.5, 0, 0], ["Sn", "2c", 0.5, 0, 0.5], ["F", "4i", 0, 0.1946, 0], ["F", "4j", 0, 0.1689, 0.5], ["F", "8o", 0.2877, 0, 0.216]], "relaxed_in": "r²SCAN", "starting_structure": "a calculated one from the Alexandria database"}, "values": {"band_gap_eV": 4.79, "gap_type": "indirect", "valence_top_at": "zone-boundary point k = (0.5, 0.5, 0.5)", "conduction_bottom_at": "zone-boundary point k = (0, 0, 0.5)", "least_direct_gap_eV": 5.06, "least_direct_gap_at": "zone-boundary point k = (0.5, 0.5, 0)", "band_gap_with_spin_orbit_eV": 4.77, "least_direct_gap_with_spin_orbit_eV": 5.02}, "ground_state": {"method": "r²SCAN", "program": "dft", "energy_above_hull_meV_per_atom": 103, "band_gap_eV": 3.89, "band_gap_with_spin_orbit_eV": 3.87, "magnetic_order": "none"}, "notes_on_the_results": {"on_the_method": {"known_error": "In our tests on ten ionic halides to which it gave 4 to 6 eV, HSE06 was 1.1 to 2.6 eV narrower than the measured band gap."}}, "run_times": {"this_property": ["HSE06 single point with band energies (12 atoms, 32 k-points, bands at 2 k-points): 10 s on 16 vCPUs (AMD EPYC).", "HSE06 single point (12 atoms, 32 k-points): 8 s on 16 vCPUs (AMD EPYC).", "HSE06+SOC single point (12 atoms, 32 k-points): 31 s on 16 vCPUs (AMD EPYC).", "Together these used 13 vCPU-minutes."]}}